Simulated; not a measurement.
{"formula": "Mo5B3", "space_group": "I4/mcm", "property": "electric field gradients and quadrupole couplings", "method": {"name": "r²SCAN", "program": "dft", "known_error": "In our tests on 74 crystals, 83 quadrupole couplings of various elements lay typically 10% from the measured ones, and within 25% four times in five, though small ones can be far off."}, "notes": ["The gradients are for atoms at rest. Vzz is the tensor's principal value of largest size. A coupling is the size of eQVzz/h, for the isotope's tabulated quadrupole moment Q (Stone, IAEA, INDC(NDS)-0833, 2021). A site's number counts its element's sites in the structure's order."], "caution": "Some of these results are doubtful; see the notes after them.", "structure": {"cell": {"a": 5.882, "c": 10.863}, "sites": [["Mo", "4c", 0, 0, 0], ["Mo", "16l", 0.1685, 0.6685, 0.1453], ["B", "4a", 0, 0, 0.25], ["B", "8h", 0.383, 0.883, 0]], "relaxed_in": "r²SCAN", "starting_structure": "a calculated one from the Open Quantum Materials Database"}, "values": {"sites": {"Mo1": {"Vzz_1e21_V_per_m2": 8.48, "asymmetry": 0.0, "isotope": "95Mo", "quadrupole_coupling_size_MHz": 4.51, "highest_NQR_line_MHz": 1.35}, "Mo2": {"Vzz_1e21_V_per_m2": -4.5, "asymmetry": 0.21, "isotope": "95Mo", "quadrupole_coupling_size_MHz": 2.39, "highest_NQR_line_MHz": 0.712}, "B1": {"Vzz_1e21_V_per_m2": 0.41, "asymmetry": 0.0, "Vzz_axis": "along c (towards a neighbouring Mo)", "isotope": "11B", "quadrupole_coupling_size_MHz": 0.406, "highest_NQR_line_MHz": 0.203}, "B2": {"Vzz_1e21_V_per_m2": 0.47, "asymmetry": 0.67, "Vzz_axis": "at right angles to c (towards a neighbouring B)", "isotope": "11B", "quadrupole_coupling_size_MHz": 0.462, "highest_NQR_line_MHz": 0.248}}}, "ground_state": {"method": "r²SCAN", "program": "dft", "energy_above_hull_meV_per_atom": 24, "magnetic_order": "none"}, "notes_on_the_results": {"notes": ["By Löwdin's projections, B1's p orbital along the axis of Vzz holds 0.86 electrons, and the two across it 0.90 each on average; B2's p orbital along the axis of Vzz holds 0.82 electrons, and the two across it 0.92 each on average. These counts move charge from anions to cations, so they compare only between sites with like neighbours, and to about 0.03 electron. In our tests an imbalance of under 0.2 electron followed the gradient poorly.", "At Mo1 and Mo2, a coarser mesh of k-points may change the gradient by up to a quarter, or by 0.04 × 10²¹ V/m² where it is small."]}, "run_times": {"this_property": ["r²SCAN single point with electric field gradients (16 atoms, 972 k-points): 15 s on 16 vCPUs (Intel Xeon).", "r²SCAN single point with electric field gradients (16 atoms, 432 k-points): 14 s on 4 vCPUs (AMD EPYC).", "r²SCAN single point (16 atoms, 432 k-points): 22 s on 4 vCPUs (AMD EPYC).", "Together these used 6.4 vCPU-minutes."]}}